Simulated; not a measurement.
{"material": "amorphous Ge₄₄Si₂₃Se₃₃", "nominal_atomic_percent": {"Ge": 44.0, "Se": 33.0, "Si": 23.0}, "how_its_cells_were_made": "A learned potential (a NEP) cooled 6 melts of about 100 atoms (starting temperature 1200 K) at 0.7 K/ps, under 0.3 GPa, and another, PET-MAD, annealed them. VASP, in r²SCAN+rVV10 without spin, then relaxed each glass's atoms and volume at 0 K. The melts were cooled under a load, which was chosen to bring six trial glasses near their measured densities. So fast a quench leaves more disorder than a real glass has, and the composition may really crystallise or unmix.", "cell": "Number 3 of 6. One cell's values scatter about the glass's.", "atoms_in_the_cell": {"Ge": 44, "Se": 33, "Si": 23}, "structure": {"method": "A learned potential's quench, last relaxed in r²SCAN+rVV10 by our DFT code.", "cubic_cell_side_angstrom": 13.501, "positions_angstrom": {"Ge": [[5.47, 11.45, 12.06], [1.77, 12.6, 0.15], [2.25, 9.7, 10.94], [0.15, 9.97, 7.24], [7.25, 5.82, 1.78], [8.79, 12.83, 4.77], [5.41, 10.7, 5.7], [7.32, 3.91, 12.07], [6.69, 13.39, 3.65], [3.31, 0.15, 3.78], [5.42, 8.3, 6.52], [3.63, 12.39, 1.67], [3.97, 2.28, 12.96], [1.81, 3.16, 6.07], [3.24, 11.88, 5.59], [6.43, 10.91, 3.38], [3.01, 11.94, 11.61], [11.42, 7.83, 12.62], [11.38, 8.89, 10.38], [13.2, 11.3, 0.1], [2.53, 5.22, 4.62], [9.02, 10.01, 10.34], [4.08, 2.59, 6.93], [6.76, 3.56, 0.97], [2.37, 3.69, 8.59], [2.68, 13.32, 9.54], [5.24, 9.22, 13.31], [4.73, 0.56, 8.31], [0.02, 9.92, 9.9], [12.99, 8.92, 0.84], [6.18, 12.1, 7.61], [4.58, 10.14, 2.02], [6.9, 6.27, 11.51], [0.59, 5.49, 7.73], [5.06, 0.09, 0.02], [4.73, 6.69, 10.4], [5.91, 10.64, 9.64], [7.1, 7.58, 0.01], [9.66, 8.38, 2.33], [1.48, 7.75, 1.7], [2.96, 8.9, 3.39], [9.36, 2.49, 12.31], [2.0, 11.68, 7.8], [6.92, 1.03, 1.39]], "Se": [[8.06, 3.38, 4.4], [5.95, 6.19, 3.75], [10.61, 2.73, 0.9], [11.27, 7.1, 8.79], [10.75, 0.66, 4.5], [8.2, 0.49, 12.93], [1.8, 7.85, 7.08], [9.05, 10.62, 12.77], [8.99, 6.6, 6.19], [3.53, 10.0, 8.87], [11.81, 3.81, 8.88], [4.51, 4.6, 0.93], [0.96, 6.18, 10.15], [9.71, 13.08, 10.32], [11.48, 5.45, 12.31], [9.7, 5.92, 2.39], [5.67, 4.39, 7.49], [13.3, 4.29, 2.02], [6.36, 1.13, 9.95], [1.02, 1.02, 3.76], [1.54, 2.78, 12.0], [11.53, 12.62, 1.24], [11.41, 4.09, 5.31], [9.4, 10.21, 7.21], [1.6, 10.67, 4.28], [11.75, 10.73, 4.18], [12.24, 0.39, 7.77], [8.07, 7.49, 9.72], [2.14, 6.57, 13.23], [8.87, 2.2, 7.6], [12.82, 11.85, 11.26], [12.67, 7.2, 4.42], [4.76, 2.15, 3.69]], "Si": [[0.74, 6.02, 3.2], [9.97, 0.28, 8.19], [8.53, 12.37, 7.1], [12.6, 1.76, 9.6], [12.3, 5.64, 10.21], [4.46, 4.46, 9.45], [8.08, 9.26, 3.81], [9.53, 5.11, 4.6], [9.83, 2.42, 5.52], [9.29, 8.51, 0.01], [11.88, 8.8, 2.97], [3.53, 7.97, 12.09], [3.37, 3.74, 2.82], [5.39, 2.9, 11.02], [11.1, 1.13, 11.32], [7.2, 7.56, 5.1], [3.33, 7.46, 5.39], [5.94, 8.27, 8.97], [1.39, 2.62, 2.11], [11.93, 1.03, 0.06], [9.6, 10.58, 4.93], [1.42, 1.86, 9.84], [0.8, 1.32, 0.19]]}}, "density": {"method": "The volume that VASP's r²SCAN+rVV10 gave after the learned potential's quench.", "known_error": "It was about 4% under the measured density in 32 chalcogenide glasses and films.", "g_per_cm3": 4.35}, "thermal_conductivity": {"method": "Calculated by the harmonic theory of Allen and Feldman, in r²SCAN+rVV10 without spin, by our plane-wave PAW DFT code. That relaxed the cell's atoms again at its volume, to 0.003 eV/Å, and found its force constants by perturbation theory, at 300 eV and Γ. They were interpolated to 4×4×4 wavevectors, with the long-ranged forces of the Born charges. A mode's diffusivity sums its couplings to the others by the heat flux, and we gave that sum's delta function a Gaussian's standard deviation of 0.55 meV, which is four spacings of the lower half of the modes. The modes have Bose–Einstein statistics, and the structure is frozen at every temperature. Anharmonicity, the long free paths of sound waves, any electrons' heat and a film's interfaces are left out.", "known_error": "It usually reads low, and it failed its check on changes. For about 35 chalcogenide glasses and films at room temperature, it gave a median of about 0.75 of the measured value, and 0.6 to 1.15 for eight in ten. Most bulk selenides read about 0.7, as did Ge₂Sb₂Te₅, the best-measured film, while one laboratory's films and two Te-rich glasses mostly read high. It followed the changes among bulk Ge–Ga–Se glasses, but among like tellurides it did worse than assuming none. Other temperatures are unchecked, and many such glasses soften or crystallise below 600 K.", "at_300_k_w_per_m_k": 0.257, "along_x_y_and_z_at_300_k_w_per_m_k": [0.235, 0.279, 0.258], "by_temperature_w_per_m_k": {"100 K": 0.217, "150 K": 0.239, "200 K": 0.249, "250 K": 0.254, "300 K": 0.257, "400 K": 0.26, "500 K": 0.262, "600 K": 0.263}}, "dielectric_response": {"method": "Perturbation theory in r²SCAN+rVV10 by our DFT code, on one shifted k-point, with the ions' part from the harmonic modes at Γ. One soft mode can dominate that part in a cell.", "known_error": "These weren't checked against measurements, and defect levels in a quenched cell's gap can inflate them. In 99 chalcogenide cells the electronic constant was a median 6% above that of a method in VASP, and the static one 9%. In this cell, the program warned that the k-points may be too few for this response.", "electronic_dielectric_constant": 13.8, "static_dielectric_constant": 20.1, "mean_born_charges_e": {"Ge": 0.64, "Se": -1.82, "Si": 1.38}}, "run_times": ["r²SCAN+rVV10 relaxation, perturbation theory with a field and Allen–Feldman sums in our DFT code (100 atoms): 879 s on 16 vCPUs (AMD EPYC)."]}